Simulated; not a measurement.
{"formula": "NaCHN4·H2O", "space_group": "Pmma", "property": "infrared spectrum", "method": {"name": "r²SCAN+rVV10, from the harmonic vibrations at Γ and the Born charges, with the response to a field in r²SCAN", "program": "dft", "known_error": "In our tests of r²SCAN on 200 measured infrared and Raman lines of 41 crystals, half of the frequencies were within 1.6% and nine in ten within 7%, soft ones worst, but no intensity was compared with a measurement."}, "notes": ["By symmetry, the optical modes are 9Ag + 3B1g + 6B2g + 9B3g, seen in Raman spectra alone; 10B1u + 9B2u + 7B3u, seen in infrared spectra alone; and 4Au, seen in neither.", "Only a few kinds of bond are examined in naming a mode's motion, so it may also stretch others.", "The lines are at their harmonic, transverse frequencies. Stability away from Γ wasn't calculated. Intensities are areas, averaged over directions and for a mole of the formula as it's written. A relative one has the largest as 100, and is null where symmetry forbids the line. Brackets give the direction of the field that is absorbed. Only the main shares of the kinetic energy are given.", "Harmonic stretches of bonds to H lie several per cent above the real ones.", "The remaining notes are on the crystal's structure and ground state.", "The gap in r²SCAN+rVV10 is typically 20 to 30% too narrow, by our tests."], "structure": {"cell": {"a": 6.236, "b": 5.798, "c": 5.548}, "sites": [["Na", "2a", 0, 0, 0], ["C", "2f", 0.25, 0.5, 0.006], ["O", "2e", 0.25, 0, 0.6819], ["N", "4k", 0.25, 0.31, 0.1411], ["N", "4k", 0.25, 0.3877, 0.3692], ["H", "2f", 0.25, 0.5, 0.8111], ["H", "4k", 0.25, 0.1356, 0.5757]], "relaxed_in": "r²SCAN+rVV10", "starting_structure": "a measured one from the Crystallography Open Database"}, "values": {"infrared_active_lines": 26, "strongest_line_cm-1": 3382, "its_intensity_km_per_mol": 2334, "total_intensity_km_per_mol": 4421, "highest_polar_longitudinal_frequency_cm-1": 3451, "lines": [{"frequency_cm-1": 57, "symmetry": "B3u (∥ a)", "relative_intensity": 0, "raman_active": false, "kinetic_energy": "N 59%, C 28%", "motion": "turns CHN₄ groups"}, {"frequency_cm-1": 83, "symmetry": "Ag", "relative_intensity": null, "raman_active": true, "kinetic_energy": "N 75%, C 17%", "motion": "shifts CHN₄ groups"}, {"frequency_cm-1": 91, "symmetry": "B3g", "relative_intensity": null, "raman_active": true, "kinetic_energy": "N 68%, O 27%"}, {"frequency_cm-1": 95, "symmetry": "B3u (∥ a)", "relative_intensity": 0, "raman_active": false, "kinetic_energy": "O 45%, Na 36%"}, {"frequency_cm-1": 116, "symmetry": "B2u (∥ b)", "relative_intensity": 0, "raman_active": false, "kinetic_energy": "N 66%, C 16%", "motion": "turns CHN₄ groups"}, {"frequency_cm-1": 124, "symmetry": "B1g", "relative_intensity": null, "raman_active": true, "kinetic_energy": "N 100%", "motion": "turns CHN₄ groups"}, {"frequency_cm-1": 125, "symmetry": "B2g", "relative_intensity": null, "raman_active": true, "kinetic_energy": "N 88%"}, {"frequency_cm-1": 129, "symmetry": "B3g", "relative_intensity": null, "raman_active": true, "kinetic_energy": "N 61%, C 33%", "motion": "turns CHN₄ groups"}, {"frequency_cm-1": 132, "symmetry": "Au", "relative_intensity": null, "raman_active": false, "kinetic_energy": "N 66%, Na 33%", "motion": "turns CHN₄ groups"}, {"frequency_cm-1": 156, "symmetry": "B2g", "relative_intensity": null, "raman_active": true, "kinetic_energy": "O 69%, N 18%", "motion": "shifts H₂O groups"}, {"frequency_cm-1": 166, "symmetry": "B3u (∥ a)", "relative_intensity": 0, "raman_active": false, "kinetic_energy": "Na 75%"}, {"frequency_cm-1": 167, "symmetry": "B1u (∥ c)", "relative_intensity": 2, "raman_active": false, "kinetic_energy": "Na 57%, N 27%"}, {"frequency_cm-1": 197, "symmetry": "B2g", "relative_intensity": null, "raman_active": true, "kinetic_energy": "C 40%, N 32%, O 18%", "motion": "turns CHN₄ groups"}, {"frequency_cm-1": 202, "symmetry": "B2u (∥ b)", "relative_intensity": 0, "raman_active": false, "kinetic_energy": "O 63%, N 20%", "motion": "shifts H₂O groups"}, {"frequency_cm-1": 204, "symmetry": "Au", "relative_intensity": null, "raman_active": false, "kinetic_energy": "Na 67%, N 33%"}, {"frequency_cm-1": 204, "symmetry": "B3g", "relative_intensity": null, "raman_active": true, "kinetic_energy": "O 61%, N 31%", "motion": "shifts H₂O groups"}, {"frequency_cm-1": 226, "symmetry": "B2u (∥ b)", "relative_intensity": 5, "raman_active": false, "kinetic_energy": "Na 67%, N 23%"}, {"frequency_cm-1": 240, "symmetry": "B3u (∥ a)", "relative_intensity": 2, "raman_active": false, "kinetic_energy": "Na 66%, O 32%"}, {"frequency_cm-1": 242, "symmetry": "B1u (∥ c)", "relative_intensity": 0, "raman_active": false, "kinetic_energy": "Na 82%, O 16%"}, {"frequency_cm-1": 290, "symmetry": "Ag", "relative_intensity": null, "raman_active": true, "kinetic_energy": "O 84%", "motion": "shifts H₂O groups"}, {"frequency_cm-1": 328, "symmetry": "B1u (∥ c)", "relative_intensity": 0, "raman_active": false, "kinetic_energy": "O 52%, Na 40%", "motion": "shifts H₂O groups"}, {"frequency_cm-1": 672, "symmetry": "B3u (∥ a)", "relative_intensity": 13, "raman_active": false, "kinetic_energy": "H 91%", "motion": "turns H₂O groups"}, {"frequency_cm-1": 704, "symmetry": "B1g", "relative_intensity": null, "raman_active": true, "kinetic_energy": "H 86%", "motion": "turns H₂O groups"}, {"frequency_cm-1": 723, "symmetry": "B3u (∥ a)", "relative_intensity": 0, "raman_active": false, "kinetic_energy": "N 58%, C 23%, H 19%", "motion": "bends CHN₄ groups"}, {"frequency_cm-1": 728, "symmetry": "B2g", "relative_intensity": null, "raman_active": true, "kinetic_energy": "N 58%, C 26%, H 16%", "motion": "bends CHN₄ groups"}, {"frequency_cm-1": 730, "symmetry": "B2u (∥ b)", "relative_intensity": 8, "raman_active": false, "kinetic_energy": "H 96%", "motion": "turns H₂O groups"}, {"frequency_cm-1": 732, "symmetry": "B3g", "relative_intensity": null, "raman_active": true, "kinetic_energy": "H 96%", "motion": "turns H₂O groups"}, {"frequency_cm-1": 741, "symmetry": "Au", "relative_intensity": null, "raman_active": false, "kinetic_energy": "N 60%, H 40%", "motion": "bends CHN₄ groups"}, {"frequency_cm-1": 763, "symmetry": "B1g", "relative_intensity": null, "raman_active": true, "kinetic_energy": "N 86%", "motion": "bends CHN₄ groups"}, {"frequency_cm-1": 780, "symmetry": "Au", "relative_intensity": null, "raman_active": false, "kinetic_energy": "H 59%, N 41%", "motion": "turns H₂O groups"}, {"frequency_cm-1": 788, "symmetry": "B2g", "relative_intensity": null, "raman_active": true, "kinetic_energy": "H 91%", "motion": "turns H₂O groups"}, {"frequency_cm-1": 910, "symmetry": "B2g", "relative_intensity": null, "raman_active": true, "kinetic_energy": "H 73%, C 25%", "motion": "bends CHN₄ groups"}, {"frequency_cm-1": 910, "symmetry": "B3u (∥ a)", "relative_intensity": 1, "raman_active": false, "kinetic_energy": "H 72%, C 26%", "motion": "bends CHN₄ groups"}, {"frequency_cm-1": 1033, "symmetry": "B3g", "relative_intensity": null, "raman_active": true, "kinetic_energy": "N 84%"}, {"frequency_cm-1": 1040, "symmetry": "B2u (∥ b)", "relative_intensity": 0, "raman_active": false, "kinetic_energy": "N 84%", "motion": "bends CHN₄ groups"}, {"frequency_cm-1": 1043, "symmetry": "Ag", "relative_intensity": null, "raman_active": true, "kinetic_energy": "N 73%, C 25%", "motion": "bends CHN₄ groups"}, {"frequency_cm-1": 1043, "symmetry": "B1u (∥ c)", "relative_intensity": 1, "raman_active": false, "kinetic_energy": "N 73%, C 24%", "motion": "bends CHN₄ groups"}, {"frequency_cm-1": 1096, "symmetry": "B1u (∥ c)", "relative_intensity": 1, "raman_active": false, "kinetic_energy": "N 96%", "motion": "stretches N–N antisymmetrically"}, {"frequency_cm-1": 1101, "symmetry": "Ag", "relative_intensity": null, "raman_active": true, "kinetic_energy": "N 97%", "motion": "stretches N–N antisymmetrically"}, {"frequency_cm-1": 1159, "symmetry": "B3g", "relative_intensity": null, "raman_active": true, "kinetic_energy": "N 97%", "motion": "bends CHN₄ groups"}, {"frequency_cm-1": 1165, "symmetry": "B2u (∥ b)", "relative_intensity": 0, "raman_active": false, "kinetic_energy": "N 99%"}, {"frequency_cm-1": 1172, "symmetry": "B3g", "relative_intensity": null, "raman_active": true, "kinetic_energy": "H 56%, N 32%", "motion": "bends CHN₄ groups"}, {"frequency_cm-1": 1172, "symmetry": "B2u (∥ b)", "relative_intensity": 0, "raman_active": false, "kinetic_energy": "H 59%, N 28%", "motion": "bends CHN₄ groups"}, {"frequency_cm-1": 1240, "symmetry": "B1u (∥ c)", "relative_intensity": 2, "raman_active": false, "kinetic_energy": "N 90%", "motion": "stretches N–N"}, {"frequency_cm-1": 1242, "symmetry": "Ag", "relative_intensity": null, "raman_active": true, "kinetic_energy": "N 90%", "motion": "stretches N–N"}, {"frequency_cm-1": 1314, "symmetry": "B1u (∥ c)", "relative_intensity": 0, "raman_active": false, "kinetic_energy": "N 60%, C 36%", "motion": "stretches C–N symmetrically"}, {"frequency_cm-1": 1318, "symmetry": "Ag", "relative_intensity": null, "raman_active": true, "kinetic_energy": "N 60%, C 36%", "motion": "stretches C–N symmetrically"}, {"frequency_cm-1": 1462, "symmetry": "B3g", "relative_intensity": null, "raman_active": true, "kinetic_energy": "C 50%, N 27%, H 24%", "motion": "stretches C–N antisymmetrically"}, {"frequency_cm-1": 1463, "symmetry": "B2u (∥ b)", "relative_intensity": 1, "raman_active": false, "kinetic_energy": "C 50%, N 27%, H 23%", "motion": "stretches C–N antisymmetrically"}, {"frequency_cm-1": 1693, "symmetry": "B1u (∥ c)", "relative_intensity": 4, "raman_active": false, "kinetic_energy": "H 95%", "motion": "bends H₂O groups"}, {"frequency_cm-1": 1697, "symmetry": "Ag", "relative_intensity": null, "raman_active": true, "kinetic_energy": "H 94%", "motion": "bends H₂O groups"}, {"frequency_cm-1": 3224, "symmetry": "Ag", "relative_intensity": null, "raman_active": true, "kinetic_energy": "H 91%", "motion": "stretches C–H"}, {"frequency_cm-1": 3225, "symmetry": "B1u (∥ c)", "relative_intensity": 0, "raman_active": false, "kinetic_energy": "H 91%", "motion": "stretches C–H"}, {"frequency_cm-1": 3375, "symmetry": "B1u (∥ c)", "relative_intensity": 45, "raman_active": false, "kinetic_energy": "H 96%", "motion": "stretches O–H symmetrically"}, {"frequency_cm-1": 3380, "symmetry": "B3g", "relative_intensity": null, "raman_active": true, "kinetic_energy": "H 92%", "motion": "stretches O–H antisymmetrically"}, {"frequency_cm-1": 3382, "symmetry": "B2u (∥ b)", "relative_intensity": 100, "raman_active": false, "kinetic_energy": "H 92%", "motion": "stretches O–H antisymmetrically"}, {"frequency_cm-1": 3384, "symmetry": "Ag", "relative_intensity": null, "raman_active": true, "kinetic_energy": "H 96%", "motion": "stretches O–H symmetrically"}]}, "ground_state": {"method": "r²SCAN+rVV10", "program": "dft", "energy_above_hull_meV_per_atom": 197, "magnetic_order": "none"}, "notes_on_the_results": {"notes": ["The Born charges, as means over directions and each element's atoms, are 1.11 for Na, 0.21 for C, −1.20 for O, −0.40 for N and 0.49 for H. A line's dipole needn't follow from the mean Born charges, since their principal values run from −1.65 to −0.87 for O, from −0.89 to 0.23 for N and from 0.11 to 1.29 for H.", "The remaining notes are on the crystal's structure and ground state.", "Its volume ends 6% smaller than in the measured structure from which it began. The calculation leaves out thermal and zero-point expansion."]}, "run_times": {"this_property": ["r²SCAN+rVV10 finite-difference Γ-point phonons with their ground state (20 atoms, 48 k-points): 34 s on 16 vCPUs (AMD EPYC).", "r²SCAN DFPT permittivity and Born charges with their ground state (20 atoms, 48 k-points, further k-points of its own for the field's response): 10 s on 16 vCPUs (AMD EPYC).", "Together these used 12 vCPU-minutes."]}}